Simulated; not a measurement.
{"formula": "Cs3P2Cl9", "space_group": "P-3m1", "property": "band gap", "method": {"name": "HSE06, without phonons or spin–orbit coupling, but for the values that name the coupling", "program": "dft", "known_error": "In our tests on 150 semiconductors to which it gave 1 to 4 eV, HSE06 missed the measured gap by 0.3 eV on average, and was up to about 1 eV too narrow in ionic ones."}, "notes": ["HSE06's band edges were sought on its k-mesh, at points where the ground state's bands lie at or near their edges, and where its own levels pointed to a narrower gap. So a place that symmetry doesn't fix is usually taken from those bands, and is only rough.", "Coordinates of k are in the reciprocal axes of the conventional cell."], "values": {"band_gap_eV": 2.75, "gap_type": "indirect", "valence_top_at": "Γ", "conduction_bottom_at": "near k = (0, 0.23, 0.37)", "least_direct_gap_eV": 2.8, "least_direct_gap_at": "Γ", "band_gap_with_spin_orbit_eV": 2.75}, "structure": {"cell": {"a": 7.264, "c": 8.779}, "sites": [["Cs", "1a", 0, 0, 0], ["Cs", "2d", "1/3", "2/3", 0.3159], ["P", "2d", "1/3", "2/3", 0.8102], ["Cl", "3e", 0.5, 0, 0], ["Cl", "6i", 0.1846, 0.8154, 0.6728]], "relaxed_in": "r²SCAN+rVV10", "starting_structure": "a calculated one, made by putting other elements into a structure from the Materials Project or the Crystallography Open Database and relaxing it with the learned potential PET-OMat"}, "ground_state": {"method": "r²SCAN+rVV10", "program": "dft", "energy_above_hull_meV_per_atom": 0, "band_gap_eV": 2.16, "magnetic_order": "none"}, "notes_on_the_results": {"notes": ["Spin–orbit coupling doesn't change the gap in r²SCAN on this structure, and so is taken not to change HSE06's."]}, "run_times": {"this_property": ["HSE06 single point with band energies (14 atoms, 36 k-points, bands at 3 k-points): 21 s on 16 vCPUs (Intel Xeon).", "r²SCAN single point, 2 runs (14 atoms): 16 s (36 k-points) and 19 s (5×5×5 k-mesh) on 4 vCPUs (Intel Xeon).", "r²SCAN single point with band energies, 3 runs (14 atoms, 36 k-points): from 12 s (bands at 11 k-points) to 21 s (bands at 27 k-points) on 4 vCPUs (Intel Xeon), summing to 51 s.", "r²SCAN+SOC single point with band energies (14 atoms, 36 k-points, with a search for the band edges over many further k-points): 11 s on 16 vCPUs (Intel Xeon).", "Together these used 14 vCPU-minutes.", "Of these, the runs added for a study of the band edges with spin–orbit coupling (methods run: r²SCAN, r²SCAN+SOC) used 8.7 vCPU-minutes.", "A calculation may also rest on runs that weren't added for it."]}}